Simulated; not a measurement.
{"formula": "Ca3Rh2Ga9", "space_group": "Immm", "property": "Bader charges", "method": {"name": "r²SCAN, with Bader's analysis of the density", "program": "our DFT code", "known_error": "In our tests on over 100 crystals, our DFT code's and VASP's mean charges of an element differed by 0.01 e in the median, and by about 0.3 e at most, in perchlorates, where our DFT code's match a calculation with all the electrons."}, "notes": ["Sites are numbered by element in the order of the structure's list, and are given only where an element's atoms differ by 0.05 e or more.", "A Bader charge is not an oxidation state: in a salt it's usually smaller, and in an alloy it also counts how the atoms share the space.", "Our own script averages the atoms' charges, and gives any maximum of the density on a bond between two like atoms of a non-metal or metalloid to those atoms.", "Electrons between the atoms, as in an electride, count as an atom's unless the density has a maximum there."], "structure": {"cell": {"a": 4.217, "b": 9.612, "c": 12.519}, "sites": [["Ca", "2a", 0, 0, 0], ["Ca", "4i", 0, 0, 0.3036], ["Rh", "4h", 0, 0.1919, 0.5], ["Ga", "2d", 0.5, 0, 0.5], ["Ga", "8l", 0, 0.2827, 0.1287], ["Ga", "8l", 0, 0.3615, 0.3395]], "relaxed_in": "r²SCAN", "starting_structure": "a calculated one from the Alexandria database"}, "values": {"mean_charges_e": {"Ca": 1.35, "Rh": -0.89, "Ga": -0.25}, "charges_of_unlike_sites_e": {"Ga1": 0.05, "Ga2": -0.22, "Ga3": -0.36}, "mean_basin_volumes_Å3": {"Ca": 13.3, "Rh": 20.9, "Ga": 19.1}}, "ground_state": {"method": "r²SCAN", "program": "our DFT code", "energy_above_hull_meV_per_atom": 43, "magnetic_order": "none"}, "run_times": {"this_property": ["Our DFT code, r²SCAN single point with Bader charges (14 atoms, 375 k-points): 18 s on 16 vCPUs (AMD EPYC)."]}}